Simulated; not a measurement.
{"formula": "CuGaO2", "space_group": "R-3m", "property": "relaxed structure and ground state", "method": {"name": "r²SCANh", "program": "dft", "in_general": "The crystal is relaxed with density functional theory in a plane-wave PAW code, using r²SCANh, a hybrid of r²SCAN with a tenth of exact exchange, with spin. DFT starts from a learned potential's guess (PET-MAD or PET-OMat) where that lies near the starting structure, and from the starting structure too where the guess goes far. A few collinear magnetic orders are tried wherever a moment survives, and the relaxation keeps the starting symmetry unless such an order lowers it. All this is at 0 K, for perfectly ordered crystals, without zero-point energy, spin–orbit coupling, a Hubbard U or long-range dispersion forces. Here r²SCAN relaxes each crystal first and searches its magnetic orders. r²SCANh then relaxes it again on a coarser k-mesh, and its energy is corrected to the usual mesh by the change that r²SCAN shows between the two. That leaves an error of about 2 meV per atom in an insulator, and up to 20 in a metal. Where both functionals give a crystal no moments and a gap of over 0.15 eV, and r²SCAN shows that the coarser mesh displaces its structure, that is corrected in the same way."}, "values": {"volume_Å3_per_atom": 10.81, "density_g_per_cm3": 6.34, "formation_energy_eV_per_atom": -1.545, "band_gap_eV": 2.19, "least_direct_gap_eV": 3.35, "magnetic_order": "none"}, "structure": {"cell": {"a": 2.96, "c": 17.104}, "sites": [["Cu", "3a", 0, 0, 0], ["Ga", "3b", 0, 0, 0.5], ["O", "6c", 0, 0, 0.108]], "relaxed_in": "r²SCANh", "starting_structure": "a calculated one from the Materials Project", "before_relaxation": {"space_group": "R-3m", "cell": {"a": 2.971, "c": 17.187}, "sites": [["Cu", "3a", 0, 0, 0], ["Ga", "3b", 0, 0, 0.5], ["O", "6c", 0, 0, 0.1078]]}}, "notes_on_the_results": {"notes": ["Relaxed CuGaO₂: space group R-3m, 4 atoms in the primitive cell, 10.81 Å³ per atom, 6.34 g/cm³", "Neighbours: Cu has 2 O at 1.85 Å (180° apart). Ga has 6 O at 1.98 Å [GaO₆ octahedron, angles 83 to 97°]. O has 1 Cu at 1.85 Å and 3 Ga at 1.98 Å. The shortest Cu–Cu distance is 2.96 Å, Ga–Ga 2.96 Å and Cu–Ga 3.32 Å.", "Formation energy: −1.545 eV per atom, from fcc Cu (space group Fm-3m), α-Ga (space group Cmce) and O₂ molecules.", "Magnetism: no moments.", "r²SCAN had relaxed the crystal to 10.89 Å³ per atom.", "Band gap (r²SCANh): 2.19 eV, indirect, from a point near k = (0.17, 0.42, 1) to Γ. The least direct gap is 3.35 eV, at Γ. On this structure r²SCAN's gap is 1.34 eV, and its least direct gap is 2.24 eV. Here k is in the reciprocal axes of the conventional cell."]}, "run_times": {"this_calculation": ["The learned potential PET-MAD, first guess at the structure, which DFT may not use (4 atoms): 10 s on 4 vCPUs (AMD EPYC).", "r²SCAN single point, 4 runs (4 atoms): from 3 s (1,323 k-points) to 5 s (1,600 k-points) on 4 vCPUs, summing to 16 s.", "r²SCAN relaxation (4 atoms, 256 k-points, 4 steps): 4 s on 4 vCPUs (AMD EPYC).", "r²SCANh relaxation (4 atoms, 196 k-points, 4 steps): 35 s on 16 vCPUs (AMD EPYC).", "r²SCAN single point with band energies, 2 runs (4 atoms, 256 k-points): 2 s (bands at 25 k-points) and 4 s (bands at 155 k-points) on 4 vCPUs (AMD EPYC).", "r²SCANh single point with band energies (4 atoms, 432 k-points, bands at 2 k-points): 17 s on 16 vCPUs (AMD EPYC).", "Together these used 16 vCPU-minutes."]}}